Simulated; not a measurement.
{"formula": "BaSrZrNbO6", "space_group": "F-43m", "property": "optical response and colour of a metal", "method": {"name": "r²SCAN", "program": "dft", "known_error": "In our tests on 21 metals, its reflectance near 633 nm missed the measured one by 4 percentage points in the median, but by 19 to 28 in copper, TiN and AuAl₂, and in an earlier test by 38 in VN."}, "notes": ["The spectrum is that of independent particles, without local fields or spin–orbit coupling. The free electrons' damping isn't calculated, but taken as 0.1 eV. The transitions between bands are smeared by 0.1 eV, and their lifetimes, which would smooth peaks and dips, are left out.", "A reflectance is a flat surface's at normal incidence, and the colour is that of its mirror reflection in daylight. They and ε are means over polarisations. The film is free-standing and has that mean ε, and the sunlight is AM1.5G. The sphere is far smaller than the wavelength, and a value for a range is a mean over photon energy. The dip is the lowest clear local minimum from 390 to 750 nm, and its place is only rough.", "Correlation, which makes the electrons of a narrow d band heavier, is left out, so the real plasma energies are probably lower.", "The lowest plasmon is taken as the first energy at which ε₁ rises through zero with an ε₂ under 2, or under 5 if that zero is sharp. The strongest peak of energy loss can lie far higher."], "structure": {"cell": {"a": 8.245}, "sites": [["Ba", "4a", 0, 0, 0], ["Sr", "4b", 0.5, 0.5, 0.5], ["Zr", "4c", 0.25, 0.25, 0.25], ["Nb", "4d", 0.75, 0.75, 0.75], ["O", "24g", 0.5047, 0.25, 0.25]], "relaxed_in": "r²SCAN", "starting_structure": "a calculated one from the Materials Project"}, "values": {"unscreened_plasma_energy_of_free_electrons_eV": 3.48, "lowest_plasmon_eV": 1.64, "interband_onset_eV": null, "width_of_clear_window_above_plasmon_eV": 3.01, "reflectance_percent": {"450 nm": 8, "550 nm": 6, "633 nm": 1, "650 nm": 1}, "permittivity_at_633_nm": {"ε1": 1.6, "ε2": 0.16}, "dip_in_reflectance": {"wavelength_nm": 670, "reflectance_percent": 0}, "interband_ε2": {"0.5 eV": 0.45, "0.75 eV": 0.12, "1 eV": 0.04, "1.25 eV": 0.02, "1.5 eV": 0.01, "2 eV": 0.0, "3 eV": 0.29, "5 eV": 2.9}, "colour_CIELAB": {"L*": 27, "a*": -6, "b*": -12, "C*": 13}, "sunlight_absorbed_by_an_opaque_piece_percent": 59, "daylight_through_a_10_nm_film_percent": 94, "absorption_of_a_small_sphere_in_water_um2_per_um3": {"400 to 700 nm": 2.6, "700 to 1350 nm": 34}, "mean_interband_ε2_from_800_to_2500_nm": 0.09}, "ground_state": {"method": "r²SCAN", "program": "dft", "energy_above_hull_meV_per_atom": 42, "magnetic_order": "none"}, "notes_on_the_results": {"notes": ["With the transitions between bands, the lowest plasmon lies at 1.64 eV, where the mean ε₁ rises through zero and ε₂, with the free electrons' part, is 0.27.", "Up to 8 eV, the mean ε₂ of the transitions between bands has local peaks of 0.62 at 2.3 eV, 4.6 at 5.4 eV and 6.8 at 6.8 eV. It is already over 1 at 0.3 eV, the lowest energy that is looked at, so no onset is given. But it falls under 1 higher up. Counting only energies below 5 eV, it stays there longest from 0.40 eV, and that stretch ends at 4.65 eV. It stays under 1 from the plasmon up to 4.65 eV, which is a clear window of 3.01 eV.", "Between 0.5 and 5 eV, a small sphere of it in water absorbs with its most prominent peak at 1.25 eV, where its cross-section for each volume is 209 μm² per μm³ and ε is −3.5 + 0.63i. The sphere's plasmon needs ε₁ near −3.5 and a small ε₂."]}, "run_times": {"this_property": ["r²SCAN single point with independent-particle optics (10 atoms, 432 k-points, 107 bands, k·p interpolation between the k-points): 36 s on 4 vCPUs (AMD EPYC)."]}}